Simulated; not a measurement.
{"formula": "Ti4RhPd", "space_group": "Cmmm", "property": "electric field gradients and quadrupole couplings", "method": {"name": "r²SCAN", "program": "our DFT code", "known_error": "In our tests on 74 crystals, 83 quadrupole couplings of various elements lay typically 10% from the measured ones, and within 25% four times in five, though small ones can be far off."}, "notes": ["The gradients are for atoms at rest. Vzz is the tensor's principal value of largest size. A coupling is the size of eQVzz/h, for the isotope's tabulated quadrupole moment Q (Stone, IAEA, INDC(NDS)-0833, 2021). A site's number counts its element's sites in the structure's order.", "The gradient at Pd is what is left of large parts that cancel. In our repeats of gradients over 0.3 × 10²¹ V/m² that passed our other checks, our DFT code's and VASP's sizes differed by over a quarter at 3 of 36 sites of Pd and 12 of 55 of Pt."], "caution": "Some of these results are doubtful; see the notes after them.", "structure": {"cell": {"a": 4.345, "b": 9.906, "c": 4.341}, "sites": [["Ti", "4i", 0, 0.3368, 0], ["Ti", "4j", 0, 0.1619, 0.5], ["Rh", "2a", 0, 0, 0], ["Pd", "2c", 0.5, 0, 0.5]], "relaxed_in": "r²SCAN", "starting_structure": "a calculated one from the Open Quantum Materials Database"}, "values": {"sites": {"Ti1": {"Vzz_1e21_V_per_m2": 1.46, "asymmetry": 0.3, "Vzz_axis": "along b", "isotope": "49Ti", "quadrupole_coupling_size_MHz": 8.73, "highest_NQR_line_MHz": 1.85}, "Ti2": {"Vzz_1e21_V_per_m2": 1.34, "asymmetry": 0.31, "Vzz_axis": "along b", "isotope": "49Ti", "quadrupole_coupling_size_MHz": 8.02, "highest_NQR_line_MHz": 1.7}, "Rh": {"Vzz_1e21_V_per_m2": -6.06, "asymmetry": 0.03}, "Pd": {"Vzz_1e21_V_per_m2": -5.49, "asymmetry": 0.01, "isotope": "105Pd", "quadrupole_coupling_size_MHz": 87.7, "highest_NQR_line_MHz": 26.3}}}, "ground_state": {"method": "r²SCAN", "program": "our DFT code", "energy_above_hull_meV_per_atom": 13, "magnetic_order": "none"}, "notes_on_the_results": {"notes": ["At Rh and Pd, a coarser mesh of k-points may change the gradient by up to a quarter, or by 0.04 × 10²¹ V/m² where it is small.", "The remaining notes are on the crystal's structure and ground state.", "Another structure of this formula, one from OQMD in space group P4/mmm, lies 7 meV per atom below the crystal."]}, "run_times": {"this_property": ["Our DFT code, r²SCAN single point with electric field gradients (6 atoms, 4,500 k-points): 17 s on 16 vCPUs (AMD EPYC).", "Our DFT code, r²SCAN single point with electric field gradients (6 atoms, 2,112 k-points): 28 s on 4 vCPUs (AMD EPYC).", "Together these used 6.4 vCPU-minutes."]}}